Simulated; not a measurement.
{"formula": "Mg2In3Bi4", "space_group": "C2/m", "property": "relaxed structure and formation energy", "method": {"name": "r²SCAN+rVV10", "program": "dft"}, "notes": ["The values with spin–orbit coupling rest on a further run, with no atom moved. All the others leave it out.", "The hull is built from a list of measured and predicted phases of these elements, in the same method. Most of those were relaxed by a learned potential and then loosely by DFT, which in a few left the potential's cell as it was.", "Without spin–orbit coupling, which lowers free atoms of Tl, Pb, Bi and Po, the cohesive energy is too high.", "The states at the Fermi level are averaged over about 0.1 eV.", "A label such as In1 counts that element's sites, in the structure's order.", "The formation energy is relative to hcp Mg, fcc In and rhombohedral Bi.", "Our list of phases has no other structure of this formula, so none was compared."], "caution": "Some of these results are doubtful; see the notes after them.", "structure": {"cell": {"a": 17.07, "b": 3.356, "c": 11.149, "beta": 125.92}, "sites": [["Mg", "4i", 0.2904, 0, 0.9228], ["In", "2a", 0, 0, 0], ["In", "4i", 0.3835, 0, 0.4504], ["Bi", "4i", 0.0799, 0, 0.7996], ["Bi", "4i", 0.3275, 0, 0.6994]], "relaxed_in": "r²SCAN+rVV10", "before_relaxation": {"source": "a calculated one from the Alexandria database", "space_group": "C2/m", "cell": {"a": 17.387, "b": 3.499, "c": 11.165, "beta": 128.86}, "sites": [["Mg", "4i", 0.2904, 0, 0.922], ["In", "2a", 0, 0, 0], ["In", "4i", 0.3778, 0, 0.4328], ["Bi", "4i", 0.0715, 0, 0.7849], ["Bi", "4i", 0.328, 0, 0.6932]]}}, "values": {"formation_energy_eV_per_atom": -0.012, "energy_above_hull_meV_per_atom": 127, "cohesive_energy_eV_per_atom": 2.43, "band_gap_eV": 0.0, "states_at_fermi_level_per_eV_per_atom": 0.32, "unenhanced_sommerfeld_coefficient_mJ_per_K2_per_mol_of_atoms": 0.75, "density_g_per_cm3": 7.89, "volume_Å3_per_atom": 28.74, "magnetic_order": "none", "formation_energy_with_spin_orbit_eV_per_atom": -0.014, "band_gap_with_spin_orbit_eV": 0.0, "states_at_fermi_level_with_spin_orbit_per_eV_per_atom": 0.31, "dimensions_of_bonding": 3, "is_polar": false, "nearest_neighbours_Å": {"Mg–Bi": 2.91, "In–Bi": 3.23, "In–In": 3.36}, "neighbours": {"Mg": "4 Bi (1 at 2.91, 1 at 3.00 and 2 at 3.04 Å), 4 Mg (2 at 3.23 and 2 at 3.36 Å) and 2 In at 3.57 Å", "In1": "6 Bi (2 at 3.23 and 4 at 3.34 Å), 2 In at 3.36 Å and 4 Mg at 3.57 Å", "In2": "3 In (2 at 3.36 and 1 at 3.45 Å) and 7 Bi at 3.39 to 3.73 Å", "Bi1": "3 Mg (1 at 3.00 and 2 at 3.04 Å), 5 In (1 at 3.23, 2 at 3.61 and 2 at 3.73 Å) and 2 Bi at 3.36 Å", "Bi2": "1 Mg at 2.91 Å, 5 In (2 at 3.34, 2 at 3.39 and 1 at 3.43 Å) and 2 Bi at 3.36 Å"}, "lowest_mixture_of_other_formulas": [{"formula": "InBi", "space_group": "F-43m", "share_of_atoms": 0.593, "formation_energy_eV_per_atom": -0.04, "structure_is_from": "the Materials Project"}, {"formula": "Mg3Bi2", "space_group": "P-3m1", "share_of_atoms": 0.37, "formation_energy_eV_per_atom": -0.31, "structure_is_from": "the Materials Project"}, {"formula": "In", "share_of_atoms": 0.037}], "energy_above_that_mixture_meV_per_atom": 127}, "notes_on_the_results": {"notes": ["DFT reaches this structure both by itself and after a learned potential has taken the relaxation's first steps. No distortion of lower symmetry was looked for, except any that an order of spins or orbitals brings, so the crystal may be unstable against one.", "In a separate calculation of its elastic constants at 0 K, a strain lowered the structure's energy, so it came out mechanically unstable. These values are for it undistorted.", "The InBi in the mixture lies 13 meV per atom below a measured form, which is in space group P4/nmm (COD 9008957).", "No moments survive from a start with parallel spins."], "on_the_method": {"known_error": "On compounds with a large volume per atom in our tests, it missed measured formation enthalpies by 0.06 eV per atom and volumes by 1.7% on average. Its competing phases and elements may have used any of our builds. Put on one zero, their energies agreed within 0.13 meV per atom in nine of ten, but about one magnetic run in fifty ended in another state."}}, "run_times": {"relaxation_and_ground_state": ["The learned potential PET-MAD, first guess at the structure, which DFT may not use (9 atoms): 13 s on 4 vCPUs (AMD EPYC).", "r²SCAN+rVV10 single point, 3 runs (9 atoms): from 8 s (144 k-points, light settings) to 32 s (40 k-points, spin-polarised) on 4 vCPUs, summing to 72 s.", "r²SCAN+rVV10 single point (9 atoms, 144 k-points, spin-polarised, light settings): 5 s on 16 vCPUs (AMD EPYC).", "r²SCAN+rVV10 relaxation, 6 runs (9 atoms): from 5 s (192 k-points, 2 steps) to 31 s (192 k-points, 12 steps) on 16 vCPUs, summing to 91 s.", "r²SCAN+rVV10 single point with band energies (9 atoms, 192 k-points, bands at 241 k-points): 13 s on 16 vCPUs (AMD EPYC).", "r²SCAN+rVV10 single point with density of states (9 atoms, 81 k-points, 648-point k-mesh for the density of states): 7 s on 16 vCPUs (AMD EPYC).", "r²SCAN+rVV10+SOC single point with density of states (9 atoms, 81 k-points, 648-point k-mesh for the density of states): 20 s on 16 vCPUs (AMD EPYC).", "Together these used 42 vCPU-minutes."]}}